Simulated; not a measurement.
{"material": "MgS₀.₈₁₂₅Se₀.₁₈₇₅/Ge on Ge(110)", "family": "junctions between semiconductors of different families", "design": {"substrate": "Ge", "face": "110", "first": "MgS0.8125Se0.1875", "second": "Ge"}, "junction": "MgS₀.₈₁₂₅Se₀.₁₈₇₅/Ge on Ge(110)", "substrate": "Ge", "face": "110", "method": "VASP. Each layer is strained to the substrate's lattice and relaxed in r²SCAN+rVV10. Its band edges are HSE06's, plus the shift that spin–orbit coupling gives the valence edge in r²SCAN. A superlattice of the two, relaxed in r²SCAN, lines them up. An alloy's conduction edge is the centre of its lowest unfolded valley. Its valence edge comes from the centre of its cell's three top levels, split again by the standard three-band formula, with its parents' calculated splitting under this strain and the cell's own strength of spin–orbit coupling.", "check_against_measurements": {"summary": "Against 14 measured junctions between families, the barrier for holes missed by 0.38 eV on average and by up to 0.75. Ten have germanium or its tin alloy as one side, six of them from one laboratory, and all ten steps came out too large in size. Only two join a III–V to a II–VI, and both came out about 0.2 eV too small. The other two, with silicon and copper chloride, came out 0.6 eV too small, and silicon-rich layers were left out of these rules after that was seen. Ten were measured on (001), where the offset depends on the interface's make-up, and all were calculated on (110). Barriers for electrons missed by 0.34 on average, their changes were no better than predicting none, and the gaps weren't scored.", "properties": {"barrier for holes": {"bar": "missed, with values 0.38 eV off on average against a bar of 0.34, though its error in a change is 0.17 where predicting no change has 0.49", "least_change_taken_as_resolved": "0.65 eV"}}, "failed": {"barrier for electrons": "an error in a change of 0.34 eV, against a bar of 0.17 and 0.33 for predicting no change"}}, "limits": "The atoms are at rest and the interfaces abrupt. Each layer is taken as coherent and uniform, whether or not it could be grown so. This method's gaps are mostly too small, by up to about 0.3 eV in cubic III–V compounds, 0.5 in cubic II–VI ones and 0.9 in ZnO, so it can close a narrow gap that is really open. Real interfaces between families mix and dope each other, which is left out. Against the centre of the top levels in cells of 256 atoms, in r²SCAN without spin–orbit coupling, an alloy's valence edge was mostly within 0.04 eV, but up to 0.12 too low in alloys of very unlike anions, whose highest, partly localised level lay up to 0.18 above it. The small cell also mixes the valleys, so the conduction edge can lie 0.3 eV above the cell's lowest level, and is then uncertain by about 0.1.", "definition": "A barrier is the step in energy that a carrier meets in passing from the first layer into the second, as the mean of the superlattice's two interfaces. For electrons it is the second layer's conduction edge less the first's, and for holes the first layer's valence edge less the second's.", "barriers_eV": {"HSE06": {"electrons": -0.444, "holes": -2.922}, "HSE06 with spin–orbit coupling": {"electrons": -0.444, "holes": -2.956}}, "alignment_as_calculated": "of type I, with both carriers in the second layer, though its smaller barrier is near enough to zero for the method's error to change the type", "first_layer": {"material": "MgS0.8125Se0.1875", "cell": "one special quasirandom structure of 32 atoms", "unstrained_a_by_Vegards_law_A": 5.701, "mean_strain_in_plane_percent": -0.89, "strain_along_growth_axis_percent": 1.04, "mean_tensile_stress_in_plane_GPa": -0.7, "mean_bond_lengths_A": {"Mg–S": 2.446, "Mg–Se": 2.538}, "band_gap_eV": {"HSE06": 4.178, "HSE06 with spin–orbit coupling": 4.116}, "HSE06_valleys_above_conduction_edge_eV": {"Γ": [0.0], "X": [0.37, 0.37, 0.34], "Δ": [0.56, 0.56, 0.55], "L": [1.77, 1.77, 1.67, 1.67]}, "splitting_of_top_two_valence_bands_from_its_parents_under_this_strain_eV": 0.06, "small_cells_own_highest_level_above_the_valence_edge_eV": 0.139, "structure_before_relaxing": {"cell_A": [[7.99, 0.0, 0.0], [0.0, 11.3, 0.0], [0.0, 0.0, 8.106]], "symbols": ["Mg", "S", "Mg", "S", "Mg", "S", "Mg", "S", "Mg", "S", "Mg", "S", "Mg", "S", "Mg", "Se", "Mg", "S", "Mg", "S", "Mg", "S", "Mg", "Se", "Mg", "S", "Mg", "S", "Mg", "S", "Mg", "Se"], "positions_A": [[0.0, 0.0, 1.013], [0.0, 1.412, 3.04], [1.998, 2.825, 3.04], [1.998, 4.238, 1.013], [0.0, 0.0, 5.066], [0.0, 1.412, 7.093], [1.998, 2.825, 7.093], [1.998, 4.238, 5.066], [0.0, 5.65, 1.013], [0.0, 7.062, 3.04], [1.998, 8.475, 3.04], [1.998, 9.888, 1.013], [0.0, 5.65, 5.066], [0.0, 7.062, 7.093], [1.998, 8.475, 7.093], [1.998, 9.888, 5.066], [3.995, 0.0, 1.013], [3.995, 1.412, 3.04], [5.993, 2.825, 3.04], [5.993, 4.238, 1.013], [3.995, 0.0, 5.066], [3.995, 1.412, 7.093], [5.993, 2.825, 7.093], [5.993, 4.238, 5.066], [3.995, 5.65, 1.013], [3.995, 7.062, 3.04], [5.993, 8.475, 3.04], [5.993, 9.888, 1.013], [3.995, 5.65, 5.066], [3.995, 7.062, 7.093], [5.993, 8.475, 7.093], [5.993, 9.888, 5.066]]}, "structure_after_relaxing": {"cell_A": [[7.99, 0.0, 0.0], [0.0, 11.3, 0.0], [0.0, 0.0, 8.146]], "symbols": ["Mg", "S", "Mg", "S", "Mg", "S", "Mg", "S", "Mg", "S", "Mg", "S", "Mg", "S", "Mg", "Se", "Mg", "S", "Mg", "S", "Mg", "S", "Mg", "Se", "Mg", "S", "Mg", "S", "Mg", "S", "Mg", "Se"], "positions_A": [[0.004, -0.024, 1.019], [0.013, 1.417, 3.013], [1.996, 2.852, 3.052], [1.998, 4.221, 1.018], [0.0, 0.136, 5.092], [0.016, 1.417, 7.17], [1.998, 2.853, 7.131], [1.997, 4.233, 5.091], [0.001, 5.621, 1.016], [0.006, 7.034, 3.019], [1.998, 8.444, 2.995], [1.998, 9.869, 1.019], [0.057, 5.727, 5.089], [0.005, 7.034, 7.161], [1.997, 8.444, 7.189], [1.997, 9.878, 5.092], [3.992, -0.024, 1.019], [3.98, 1.418, 3.013], [5.992, 2.796, 2.995], [5.993, 4.222, 1.018], [3.994, 0.136, 5.091], [3.98, 1.417, 7.17], [5.993, 2.794, 7.188], [5.993, 4.23, 5.092], [3.995, 5.62, 1.018], [3.99, 7.034, 3.02], [5.993, 8.441, 2.998], [5.993, 9.873, 1.019], [3.938, 5.727, 5.091], [3.99, 7.034, 7.162], [5.993, 8.443, 7.185], [5.992, 9.883, 5.091]]}}, "second_layer": {"material": "Ge", "cell": "four atoms", "unstrained_a_by_Vegards_law_A": 5.65, "mean_strain_in_plane_percent": 0.0, "strain_along_growth_axis_percent": -0.0, "mean_tensile_stress_in_plane_GPa": -0.1, "mean_bond_lengths_A": {"Ge–Ge": 2.447}, "band_gap_eV": {"HSE06": 0.812, "HSE06 with spin–orbit coupling": 0.716}, "HSE06_valleys_above_conduction_edge_eV": {"L": [-0.0, -0.0, 0.0, 0.0], "Γ": [0.09], "Δ": [0.24, 0.24, 0.24], "X": [0.44, 0.44, 0.44]}, "r2SCAN_splitting_of_top_two_valence_bands_eV": 0.0, "structure_before_relaxing": {"cell_A": [[3.995, 0.0, 0.0], [0.0, 5.65, 0.0], [0.0, 0.0, 3.995]], "symbols": ["Ge", "Ge", "Ge", "Ge"], "positions_A": [[0.0, 0.0, 0.999], [0.0, 1.412, 2.996], [1.998, 2.825, 2.996], [1.998, 4.238, 0.999]]}, "structure_after_relaxing": {"cell_A": [[3.995, 0.0, 0.0], [0.0, 5.65, 0.0], [0.0, 0.0, 3.995]], "symbols": ["Ge", "Ge", "Ge", "Ge"], "positions_A": [[0.0, 0.0, 0.999], [0.0, 1.412, 2.996], [1.998, 2.825, 2.996], [1.998, 4.238, 0.999]]}}, "superlattice_before_relaxing": {"cell_A": [[7.99, 0.0, 0.0], [0.0, 11.3, 0.0], [0.0, 0.0, 32.273]], "symbols": ["Mg", "S", "Mg", "S", "Mg", "S", "Mg", "S", "Mg", "S", "Mg", "S", "Mg", "S", "Mg", "Se", "Mg", "S", "Mg", "S", "Mg", "S", "Mg", "Se", "Mg", "S", "Mg", "S", "Mg", "S", "Mg", "Se", "Mg", "S", "Mg", "S", "Mg", "S", "Mg", "S", "Mg", "S", "Mg", "S", "Mg", "S", "Mg", "Se", "Mg", "S", "Mg", "S", "Mg", "S", "Mg", "Se", "Mg", "S", "Mg", "S", "Mg", "S", "Mg", "Se", "Ge", "Ge", "Ge", "Ge", "Ge", "Ge", "Ge", "Ge", "Ge", "Ge", "Ge", "Ge", "Ge", "Ge", "Ge", "Ge", "Ge", "Ge", "Ge", "Ge", "Ge", "Ge", "Ge", "Ge", "Ge", "Ge", "Ge", "Ge", "Ge", "Ge", "Ge", "Ge", "Ge", "Ge", "Ge", "Ge", "Ge", "Ge", "Ge", "Ge", "Ge", "Ge", "Ge", "Ge", "Ge", "Ge", "Ge", "Ge", "Ge", "Ge", "Ge", "Ge", "Ge", "Ge", "Ge", "Ge", "Ge", "Ge", "Ge", "Ge", "Ge", "Ge", "Ge", "Ge"], "positions_A": [[0.004, 11.276, 1.019], [0.013, 1.417, 3.013], [1.996, 2.852, 3.052], [1.998, 4.221, 1.018], [0.0, 0.136, 5.092], [0.016, 1.417, 7.17], [1.998, 2.853, 7.131], [1.997, 4.233, 5.091], [0.001, 5.621, 1.016], [0.006, 7.034, 3.019], [1.998, 8.444, 2.995], [1.998, 9.869, 1.019], [0.057, 5.727, 5.089], [0.005, 7.034, 7.161], [1.997, 8.444, 7.189], [1.997, 9.878, 5.092], [3.992, 11.276, 1.019], [3.98, 1.418, 3.013], [5.992, 2.796, 2.995], [5.993, 4.222, 1.018], [3.994, 0.136, 5.091], [3.98, 1.417, 7.17], [5.993, 2.794, 7.188], [5.993, 4.23, 5.092], [3.995, 5.62, 1.018], [3.99, 7.034, 3.02], [5.993, 8.441, 2.998], [5.993, 9.873, 1.019], [3.938, 5.727, 5.091], [3.99, 7.034, 7.162], [5.993, 8.443, 7.185], [5.992, 9.883, 5.091], [0.004, 11.276, 9.165], [0.013, 1.417, 11.159], [1.996, 2.852, 11.198], [1.998, 4.221, 9.164], [0.0, 0.136, 13.238], [0.016, 1.417, 15.316], [1.998, 2.853, 15.277], [1.997, 4.233, 13.237], [0.001, 5.621, 9.162], [0.006, 7.034, 11.165], [1.998, 8.444, 11.141], [1.998, 9.869, 9.165], [0.057, 5.727, 13.235], [0.005, 7.034, 15.307], [1.997, 8.444, 15.335], [1.997, 9.878, 13.238], [3.992, 11.276, 9.165], [3.98, 1.418, 11.159], [5.992, 2.796, 11.141], [5.993, 4.222, 9.164], [3.994, 0.136, 13.237], [3.98, 1.417, 15.316], [5.993, 2.794, 15.334], [5.993, 4.23, 13.238], [3.995, 5.62, 9.164], [3.99, 7.034, 11.166], [5.993, 8.441, 11.144], [5.993, 9.873, 9.165], [3.938, 5.727, 13.237], [3.99, 7.034, 15.308], [5.993, 8.443, 15.331], [5.992, 9.883, 13.237], [7.99, 0.0, 17.291], [7.99, 1.412, 19.288], [1.998, 2.825, 19.288], [1.998, 4.238, 17.291], [7.99, 0.0, 21.286], [7.99, 1.412, 23.284], [1.998, 2.825, 23.284], [1.998, 4.238, 21.286], [7.99, 0.0, 25.281], [7.99, 1.412, 27.279], [1.998, 2.825, 27.279], [1.998, 4.238, 25.281], [7.99, 0.0, 29.276], [7.99, 1.412, 31.274], [1.998, 2.825, 31.274], [1.998, 4.238, 29.276], [7.99, 5.65, 17.291], [7.99, 7.062, 19.288], [1.998, 8.475, 19.288], [1.998, 9.888, 17.291], [7.99, 5.65, 21.286], [7.99, 7.062, 23.284], [1.998, 8.475, 23.284], [1.998, 9.888, 21.286], [7.99, 5.65, 25.281], [7.99, 7.062, 27.279], [1.998, 8.475, 27.279], [1.998, 9.888, 25.281], [7.99, 5.65, 29.276], [7.99, 7.062, 31.274], [1.998, 8.475, 31.274], [1.998, 9.888, 29.276], [3.995, 0.0, 17.291], [3.995, 1.412, 19.288], [5.993, 2.825, 19.288], [5.993, 4.238, 17.291], [3.995, 0.0, 21.286], [3.995, 1.412, 23.284], [5.993, 2.825, 23.284], [5.993, 4.238, 21.286], [3.995, 0.0, 25.281], [3.995, 1.412, 27.279], [5.993, 2.825, 27.279], [5.993, 4.238, 25.281], [3.995, 0.0, 29.276], [3.995, 1.412, 31.274], [5.993, 2.825, 31.274], [5.993, 4.238, 29.276], [3.995, 5.65, 17.291], [3.995, 7.062, 19.288], [5.993, 8.475, 19.288], [5.993, 9.888, 17.291], [3.995, 5.65, 21.286], [3.995, 7.062, 23.284], [5.993, 8.475, 23.284], [5.993, 9.888, 21.286], [3.995, 5.65, 25.281], [3.995, 7.062, 27.279], [5.993, 8.475, 27.279], [5.993, 9.888, 25.281], [3.995, 5.65, 29.276], [3.995, 7.062, 31.274], [5.993, 8.475, 31.274], [5.993, 9.888, 29.276]]}, "superlattice_after_relaxing": {"cell_A": [[7.99, 0.0, 0.0], [0.0, 11.3, 0.0], [0.0, 0.0, 32.273]], "symbols": ["Mg", "S", "Mg", "S", "Mg", "S", "Mg", "S", "Mg", "S", "Mg", "S", "Mg", "S", "Mg", "Se", "Mg", "S", "Mg", "S", "Mg", "S", "Mg", "Se", "Mg", "S", "Mg", "S", "Mg", "S", "Mg", "Se", "Mg", "S", "Mg", "S", "Mg", "S", "Mg", "S", "Mg", "S", "Mg", "S", "Mg", "S", "Mg", "Se", "Mg", "S", "Mg", "S", "Mg", "S", "Mg", "Se", "Mg", "S", "Mg", "S", "Mg", "S", "Mg", "Se", "Ge", "Ge", "Ge", "Ge", "Ge", "Ge", "Ge", "Ge", "Ge", "Ge", "Ge", "Ge", "Ge", "Ge", "Ge", "Ge", "Ge", "Ge", "Ge", "Ge", "Ge", "Ge", "Ge", "Ge", "Ge", "Ge", "Ge", "Ge", "Ge", "Ge", "Ge", "Ge", "Ge", "Ge", "Ge", "Ge", "Ge", "Ge", "Ge", "Ge", "Ge", "Ge", "Ge", "Ge", "Ge", "Ge", "Ge", "Ge", "Ge", "Ge", "Ge", "Ge", "Ge", "Ge", "Ge", "Ge", "Ge", "Ge", "Ge", "Ge", "Ge", "Ge", "Ge", "Ge"], "positions_A": [[0.003, 11.131, 1.097], [0.016, 1.201, 3.115], [1.998, 2.609, 3.058], [1.998, 4.043, 1.04], [-0.001, -0.136, 5.141], [0.013, 1.178, 7.186], [1.997, 2.601, 7.121], [1.997, 3.983, 5.095], [0.004, 5.471, 1.072], [0.011, 6.794, 3.114], [1.998, 8.181, 2.963], [1.998, 9.698, 1.02], [0.058, 5.453, 5.143], [0.008, 6.792, 7.179], [1.997, 8.199, 7.167], [1.997, 9.624, 5.062], [3.993, 11.131, 1.097], [3.979, 1.201, 3.115], [5.993, 2.545, 2.966], [5.993, 4.049, 1.01], [3.996, -0.136, 5.141], [3.982, 1.178, 7.186], [5.993, 2.549, 7.169], [5.993, 3.978, 5.069], [3.992, 5.471, 1.072], [3.984, 6.794, 3.114], [5.993, 8.159, 2.98], [5.993, 9.693, 1.038], [3.937, 5.453, 5.143], [3.987, 6.792, 7.179], [5.993, 8.185, 7.162], [5.993, 9.623, 5.065], [0.006, 11.041, 9.167], [0.014, 1.173, 11.154], [1.998, 2.596, 11.126], [1.997, 3.983, 9.127], [0.0, -0.139, 13.217], [0.017, 1.244, 15.271], [1.998, 2.702, 15.2], [1.998, 3.996, 13.126], [0.002, 5.374, 9.164], [0.008, 6.784, 11.156], [1.998, 8.185, 11.064], [1.997, 9.637, 9.122], [0.056, 5.451, 13.214], [0.009, 6.85, 15.268], [1.998, 8.284, 15.284], [1.998, 9.632, 13.136], [3.989, 11.041, 9.167], [3.981, 1.173, 11.154], [5.993, 2.539, 11.07], [5.993, 3.986, 9.124], [3.995, -0.139, 13.217], [3.978, 1.244, 15.271], [5.993, 2.635, 15.288], [5.993, 3.986, 13.142], [3.992, 5.374, 9.164], [3.987, 6.784, 11.156], [5.993, 8.173, 11.069], [5.993, 9.637, 9.122], [3.939, 5.451, 13.214], [3.986, 6.85, 15.268], [5.993, 8.264, 15.269], [5.993, 9.634, 13.133], [7.992, 0.097, 17.393], [7.988, 1.695, 19.268], [1.998, 3.104, 19.3], [1.998, 4.349, 17.205], [7.99, 0.263, 21.268], [7.991, 1.681, 23.271], [1.998, 3.096, 23.308], [1.998, 4.5, 21.305], [7.991, 0.269, 25.274], [7.991, 1.673, 27.276], [1.998, 3.087, 27.317], [1.998, 4.505, 25.313], [7.991, 0.283, 29.283], [7.987, 1.517, 31.386], [1.998, 2.909, 31.186], [1.998, 4.517, 29.319], [7.993, 5.741, 17.404], [7.989, 7.354, 19.267], [1.998, 8.765, 19.311], [1.998, 10.005, 17.214], [7.99, 5.915, 21.264], [7.991, 7.33, 23.271], [1.998, 8.744, 23.313], [1.998, 10.151, 21.316], [7.99, 5.918, 25.274], [7.991, 7.322, 27.276], [1.998, 8.736, 27.314], [1.998, 10.154, 25.313], [7.991, 5.932, 29.284], [7.99, 7.177, 31.382], [1.998, 8.569, 31.172], [1.998, 10.171, 29.308], [3.993, 0.097, 17.393], [3.997, 1.695, 19.268], [5.993, 3.111, 19.314], [5.993, 4.353, 17.221], [3.995, 0.263, 21.268], [3.995, 1.681, 23.271], [5.993, 3.095, 23.314], [5.993, 4.501, 21.316], [3.995, 0.269, 25.274], [3.995, 1.673, 27.276], [5.993, 3.087, 27.314], [5.993, 4.505, 25.313], [3.994, 0.283, 29.283], [3.999, 1.517, 31.386], [5.993, 2.914, 31.17], [5.993, 4.52, 29.308], [3.993, 5.741, 17.404], [3.996, 7.354, 19.267], [5.993, 8.771, 19.301], [5.993, 10.004, 17.196], [3.996, 5.915, 21.264], [3.995, 7.33, 23.271], [5.993, 8.743, 23.311], [5.993, 10.15, 21.313], [3.995, 5.918, 25.274], [3.995, 7.322, 27.276], [5.993, 8.736, 27.316], [5.993, 10.154, 25.313], [3.995, 5.932, 29.284], [3.996, 7.177, 31.382], [5.993, 8.573, 31.181], [5.993, 10.172, 29.311]]}, "run_times": ["r²SCAN+rVV10 relaxation of a strained layer in VASP, 2 runs (4 to 32 atoms): 65 to 5,218 s each on 16 vCPUs (AMD EPYC, Intel Xeon).", "r²SCAN and HSE06 levels of a strained layer in VASP, 2 runs (4 to 32 atoms): 246 to 1,023 s each on 16 vCPUs (Intel Xeon).", "r²SCAN levels of a strained layer, without and with spin–orbit coupling, in VASP, 2 runs (4 to 32 atoms): 62 to 415 s each on 16 vCPUs (Intel Xeon).", "r²SCAN relaxation of the superlattice in VASP (128 atoms): 2,597 s on 60 vCPUs (Intel Xeon)."]}